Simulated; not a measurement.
{"formula": "La2Pt3AlSi4", "space_group": "P-4m2", "property": "Bader charges", "method": {"name": "r²SCAN, with Bader's analysis of the density", "program": "our DFT code", "known_error": "In our tests on over 100 crystals, our DFT code's and VASP's mean charges of an element differed by 0.01 e in the median, and by about 0.3 e at most, in perchlorates, where our DFT code's match a calculation with all the electrons."}, "notes": ["Sites are numbered by element in the order of the structure's list, and are given only where an element's atoms differ by 0.05 e or more.", "A Bader charge is not an oxidation state: in a salt it's usually smaller, and in an alloy it also counts how the atoms share the space.", "Our own script averages the atoms' charges, and gives any maximum of the density on a bond between two like atoms of a non-metal or metalloid to those atoms.", "Electrons between the atoms, as in an electride, count as an atom's unless the density has a maximum there.", "The values leave out spin–orbit coupling."], "values": {"mean_charges_e": {"La": 1.58, "Pt": -1.83, "Al": 1.66, "Si": 0.17}, "charges_of_unlike_sites_e": {"Pt1": -1.53, "Pt2": -1.98, "Si1": 0.93, "Si2": 0.92, "Si3": -0.59}, "mean_basin_volumes_Å3": {"La": 20.3, "Pt": 24.3, "Al": 8.5, "Si": 15.5}}, "structure": {"cell": {"a": 4.246, "c": 10.207}, "sites": [["La", "2g", 0, 0.5, 0.2562], ["Pt", "1a", 0, 0, 0], ["Pt", "2g", 0, 0.5, 0.6178], ["Al", "1b", 0.5, 0.5, 0], ["Si", "1c", 0.5, 0.5, 0.5], ["Si", "1d", 0, 0, 0.5], ["Si", "2g", 0, 0.5, 0.8589]], "relaxed_in": "r²SCAN", "starting_structure": "a calculated one from the Alexandria database"}, "ground_state": {"method": "r²SCAN", "program": "our DFT code", "energy_above_hull_meV_per_atom": 16, "magnetic_order": "none"}, "run_times": {"this_property": ["Our DFT code, r²SCAN single point with Bader charges (10 atoms, 486 k-points): 36 s on 4 vCPUs (AMD EPYC)."]}}